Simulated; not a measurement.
{"formula": "C18H12Lu2O14", "space_group": "P-1", "property": "orbital make-up of the electronic states", "method": {"name": "r²SCAN+rVV10, with Löwdin's projections of the states", "program": "our DFT code", "known_error": "In our tests on 61 crystals, our DFT code and VASP agreed within 0.05 eV on a centre and 1 point on a share nine times in ten, but another choice of orbitals often changes a share by 10 to 60% of itself, and typically moves a centre by 0.1 eV, or by 0.3 for an early metal's d and 0.7 for a metal's p."}, "notes": ["Our DFT code projects the states on free atoms' orbitals, made orthogonal by Löwdin's method, and our own script averages over energy, so counts and shares are approximate.", "A shell's centre is the mean energy of the middle 80% of its filled states, over all its element's atoms, and its marks are the means around their 10% and 90% points. Its count includes its share of the bonds, so a formally empty shell has one too.", "What a shell has below the lowest energy that is counted, as in the 2s bands of N, O and F, is left out, so its count can be short.", "Energies are from the valence-band top, and states are counted down to −12 eV. A shell may have gaps between its marks, so its centre is a mean and needn't be a level. Weight in a distant band can pull a mark far out, and the centre too.", "The shares of the highest filled and the lowest empty state are means over any states that are degenerate with them. Those within 0.3 eV can differ, since a flatter band nearby can outweigh that state.", "The rest of the states lies in shells that aren't named, such as most elements' outer s, or in no orbital, as between the atoms. Most metals' empty p shells aren't projected on, so their neighbours' counts and shares take in part of that weight.", "The d shell of Lu is wide enough to take in part of the neighbours' states, so its weight in the filled states can be too high.", "r²SCAN puts Lu's filled 4f levels too high, so their centre is too shallow.", "These states are calculated without spin–orbit coupling, which would split Lu 4f.", "The remaining notes are on the crystal's structure and ground state.", "The gap in r²SCAN+rVV10 is typically 20 to 30% too narrow, by our tests."], "structure": {"cell": {"a": 6.957, "b": 7.426, "c": 10.077, "alpha": 74.88, "beta": 71.67, "gamma": 87.99}, "sites": [["Lu", "2i", 0.1886, 0.2836, 0.4863], ["H", "2i", 0.228, 0.4101, 0.1489], ["H", "2i", 0.182, 0.8046, 0.0889], ["H", "2i", 0.3398, 0.3887, 0.8959], ["H", "2i", 0.276, 0.6606, 0.332], ["H", "2i", 0.4314, 0.8085, 0.8497], ["H", "2i", 0.4937, 0.5859, 0.333], ["C", "2i", 0.0639, 0.4905, 0.8565], ["C", "2i", 0.126, 0.4659, 0.7077], ["C", "2i", 0.1281, 0.4477, 0.0839], ["C", "2i", 0.1913, 0.4373, 0.9415], ["C", "2i", 0.212, 0.9886, 0.2794], ["C", "2i", 0.3222, 0.8888, 0.0496], ["C", "2i", 0.3602, 0.997, 0.1339], ["C", "2i", 0.4176, 0.9285, 0.5575], ["C", "2i", 0.4613, 0.8909, 0.9161], ["O", "2i", 0.0317, 0.5374, 0.6193], ["O", "2i", 0.1117, 0.8344, 0.3485], ["O", "2i", 0.198, 0.1291, 0.3273], ["O", "2i", 0.2471, 0.9887, 0.6062], ["O", "2i", 0.2672, 0.357, 0.6723], ["O", "2i", 0.3583, 0.5502, 0.3346], ["O", "2i", 0.4707, 0.7638, 0.5921]], "relaxed_in": "r²SCAN+rVV10", "starting_structure": "a measured one from the Crystallography Open Database"}, "values": {"filled_shells": {"Lu 5d": {"electrons_per_atom": 1.2, "centre_eV": -4.19, "lower_mark_eV": -7.7, "upper_mark_eV": -1.1}, "Lu 4f": {"electrons_per_atom": 14.0, "centre_eV": -1.99, "lower_mark_eV": -2.2, "upper_mark_eV": -1.6}, "H 1s": {"electrons_per_atom": 0.6, "centre_eV": -5.63, "lower_mark_eV": -9.0, "upper_mark_eV": -2.5}, "C 2p": {"electrons_per_atom": 2.5, "centre_eV": -4.62, "lower_mark_eV": -9.4, "upper_mark_eV": -0.6}, "O 2p": {"electrons_per_atom": 4.7, "centre_eV": -3.34, "lower_mark_eV": -7.3, "upper_mark_eV": -0.8}}, "shares_within_0.3_eV_of_the_valence_band_top_percent": {"O 2p": 65, "C 2p": 26, "Lu 5d": 1, "Lu 4f": 1, "the rest": 8}, "shares_within_0.3_eV_of_the_conduction_band_bottom_percent": {"C 2p": 73, "O 2p": 21, "Lu 5d": 2, "the rest": 3}, "shares_of_the_highest_filled_state_percent": {"O 2p": 74, "C 2p": 16, "Lu 5d": 1, "Lu 4f": 1, "the rest": 9}, "shares_of_the_lowest_empty_state_percent": {"C 2p": 74, "O 2p": 20, "Lu 5d": 2, "H 1s": 1, "the rest": 4}}, "ground_state": {"method": "r²SCAN+rVV10", "program": "our DFT code", "energy_above_hull_meV_per_atom": 130, "magnetic_order": "none"}, "run_times": {"this_property": ["Our DFT code, r²SCAN+rVV10 single point with density of states (46 atoms, 48 k-points, 432-point k-mesh for the density of states): 1.9 min on 16 vCPUs (AMD EPYC)."]}}